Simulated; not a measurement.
{"formula": "Rb4Pu3SnTe8", "space_group": "R-3m", "property": "plasma frequency and Fermi velocity", "method": {"name": "r²SCAN+rVV10", "program": "The DFT code and BoltzTraP2 26.3.1", "known_error": "In our tests on 28 metals, its plasma frequencies missed the measured ones by 13% in the median and were mostly too high, most of all in the magnets Fe and FeSn, at 1.7 and 2.6 times the measured."}, "notes": ["BoltzTraP2 interpolated the bands from 111 irreducible k-points. The sums over the Fermi surface are at 300 K, without spin–orbit coupling. The plasma frequency is Drude's, unscreened. All electrons are taken to have one mean free path λ, which isn't calculated. Correlations that make electrons heavier are left out.", "In reality an actinide's 5f bands are much changed by spin–orbit coupling and by correlation, which are left out, so these figures are only a rough guide wherever those bands reach the Fermi level.", "These are the figures of the magnetic order that is given, and can change much with that order.", "The remaining notes are on the crystal's structure and ground state.", "A partly filled 5f shell has several states in r²SCAN, and a calculation can end in one that is up to 0.1 eV per atom above the lowest, with another gap and another ranking of the magnetic orders. In our tests, r²SCAN's volumes for metals with moments on plutonium ran from 6% too small to 10% too large.", "The ground state's moments on plutonium are the spins alone, without the orbital moments that spin–orbit coupling brings. The real moments on plutonium, and their order, may be quite different, and in many such metals they vanish.", "DFT can miss strong correlation in the 5f bands of plutonium, so the real states at the Fermi level may be quite different.", "r²SCAN+rVV10 can give a metal moments that are too large, or that the real one lacks, and can choose the wrong order."], "caution": "Some of these results are doubtful; see the notes after them.", "structure": {"cell": {"a": 9.207, "c": 25.017}, "sites": [["Rb", "3a", 0, 0, 0], ["Rb", "9e", 0.5, 0, 0], ["Pu", "9d", 0.5, 0, 0.5], ["Sn", "3b", 0, 0, 0.5], ["Te", "6c", 0, 0, 0.2338], ["Te", "18h", 0.1629, 0.8371, 0.0995]], "relaxed_in": "r²SCAN+rVV10", "starting_structure": "a calculated one from the Alexandria database"}, "values": {"plasma_frequency_eV": 0.56, "rms_fermi_velocity_1e5_m_per_s": 0.77, "resistivity_times_mean_free_path_1e-16_ohm_m2": 134, "lowest_plasma_frequency_eV": 0.07, "highest_plasma_frequency_eV": 0.68, "resistivity_times_mean_free_path_along_best_axis_1e-16_ohm_m2": 90.2, "resistivity_times_mean_free_path_along_worst_axis_1e-16_ohm_m2": null, "spin_polarisation_of_current_percent": 69}, "ground_state": {"method": "r²SCAN+rVV10", "program": "dft", "energy_above_hull_meV_per_atom": 21, "magnetic_order": "ferromagnetic", "kind_of_order_is_decided_in_this_method": false}, "notes_on_the_results": {"notes": ["The plasma frequency is 0.68 eV in the ab plane and 0.07 along c, with a root mean square of 0.56.", "The resistivity times λ is 90.2 × 10⁻¹⁶ Ω m² in the ab plane and 5400 along c, with a harmonic mean of 134. A product of over 999 isn't given as a value, since it is only rough, and the k-mesh's noise can make it far too low.", "The mean plasma frequency is 0.51 eV for the majority spin and 0.22 eV for the minority spin, which add in squares. In these sums the two spins have 0.71 and 0.06 states per eV and atom, with root-mean-square velocities of 0.73 and 1.06 × 10⁵ m/s. With one relaxation time, the current's spin polarisation is 69%, in favour of the majority spin.", "A plasma frequency under 0.2 eV may be mostly the k-mesh's noise.", "The remaining notes are on the crystal's structure and ground state.", "The magnetic order is undecided, since the lowest states are too close to rank with confidence."]}, "run_times": {"this_property": ["r²SCAN+rVV10 single point with band energies, 5 runs (16 atoms, 8×8×8 k-mesh, spin-polarised): from 8.4 min (bands at 111 k-points) to 16 min (bands at 19 k-points) on 16 vCPUs (Intel Xeon), summing to 61 min.", "BoltzTraP2, band interpolation and Boltzmann transport, 3 runs (16 atoms, 9 bands): from 2 s (19 irreducible k-points) to 4 s (44 irreducible k-points) on 4 vCPUs (AMD EPYC), summing to 9 s.", "Together these used 16 vCPU-hours."]}}